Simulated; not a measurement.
{"formula": "YScGa6", "space_group": "P4/mmm", "property": "Bader charges", "method": {"name": "r²SCAN, with Bader's analysis of the density", "program": "our DFT code", "known_error": "In our tests on over 100 crystals, our DFT code's and VASP's mean charges of an element differed by 0.01 e in the median, and by about 0.3 e at most, in perchlorates, where our DFT code's match a calculation with all the electrons."}, "notes": ["Sites are numbered by element in the order of the structure's list, and are given only where an element's atoms differ by 0.05 e or more.", "A Bader charge is not an oxidation state: in a salt it's usually smaller, and in an alloy it also counts how the atoms share the space.", "Our own script averages the atoms' charges, and gives any maximum of the density on a bond between two like atoms of a non-metal or metalloid to those atoms.", "Electrons between the atoms, as in an electride, count as an atom's unless the density has a maximum there."], "structure": {"cell": {"a": 4.166, "c": 8.305}, "sites": [["Y", "1a", 0, 0, 0], ["Sc", "1b", 0, 0, 0.5], ["Ga", "1c", 0.5, 0.5, 0], ["Ga", "1d", 0.5, 0.5, 0.5], ["Ga", "4i", 0, 0.5, 0.26]], "relaxed_in": "r²SCAN", "starting_structure": "a calculated one from the Alexandria database"}, "values": {"mean_charges_e": {"Y": 1.46, "Sc": 1.41, "Ga": -0.48}, "charges_of_unlike_sites_e": {"Ga1": -0.51, "Ga2": -0.43, "Ga3": -0.48}, "mean_basin_volumes_Å3": {"Y": 15.0, "Sc": 11.4, "Ga": 19.6}}, "ground_state": {"method": "r²SCAN", "program": "our DFT code", "energy_above_hull_meV_per_atom": 31, "magnetic_order": "none"}, "run_times": {"this_property": ["Our DFT code, r²SCAN single point with Bader charges (8 atoms, 576 k-points): 19 s on 4 vCPUs (AMD EPYC)."]}}